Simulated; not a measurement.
{"formula": "LaTe3", "space_group": "Cmcm", "property": "relaxed structure and ground state", "method": {"name": "HSEsol", "program": "dft", "in_general": "The crystal is relaxed with density functional theory in a plane-wave PAW code, using HSEsol, a hybrid of PBEsol with a quarter of exact exchange at short range, with spin. DFT starts from a learned potential's guess (PET-MAD or PET-OMat) where that lies near the starting structure, and from the starting structure too where the guess goes far. A few collinear magnetic orders are tried wherever a moment survives, and the relaxation keeps the starting symmetry unless such an order lowers it. All this is at 0 K, for perfectly ordered crystals, without zero-point energy, spin–orbit coupling, a Hubbard U or long-range dispersion forces. Here r²SCAN relaxes each crystal first and searches its magnetic orders. HSEsol then relaxes it again on a coarser k-mesh, and its energy is corrected to the usual mesh by the change that r²SCAN shows between the two. In HSE06, where we tested it, that leaves an error of about 2 meV per atom in an insulator, and up to 20 in a metal. Where both functionals give a crystal no moments and a gap of over 0.15 eV, and r²SCAN shows that the coarser mesh displaces its structure, that is corrected in the same way.", "caveats": ["HSEsol keeps HSE06's screening length, which HSE06's authors chose partly by its agreement with 13 solids' measured band gaps."]}, "notes": ["HSEsol began from r²SCAN's result, and ran on a coarser k-mesh. Its energy is corrected to the usual mesh by the change that r²SCAN shows between the two, which in a metal leaves it uncertain by 5 to 20 meV per atom."], "values": {"volume_Å3_per_atom": 31.46, "density_g_per_cm3": 6.88, "formation_energy_eV_per_atom": -1.242, "band_gap_eV": 0.0, "magnetic_order": "none"}, "structure": {"cell": {"a": 4.388, "b": 26.309, "c": 4.361}, "sites": [["La", "4c", 0, 0.1691, 0.25], ["Te", "4c", 0, 0.2955, 0.25], ["Te", "4c", 0, 0.5721, 0.25], ["Te", "4c", 0, 0.9284, 0.25]], "relaxed_in": "HSEsol", "starting_structure": "a calculated one from the Materials Project", "before_relaxation": {"space_group": "Cmcm", "cell": {"a": 4.428, "b": 27.172, "c": 4.431}, "sites": [["La", "4c", 0, 0.1705, 0.25], ["Te", "4c", 0, 0.295, 0.25], ["Te", "4c", 0, 0.5734, 0.25], ["Te", "4c", 0, 0.9265, 0.25]]}}, "notes_on_the_results": {"notes": ["Relaxed LaTe₃: space group Cmcm, 8 atoms in the primitive cell, 31.46 Å³ per atom, 6.88 g/cm³", "Neighbours: La has 9 Te (4 at 3.23, 1 at 3.32 and 4 at 3.37 Å). Te1 has 5 La (4 at 3.23 and 1 at 3.32 Å). Te2 has 4 Te at 3.09 Å and 2 La at 3.37 Å. Te3 has 4 Te at 3.09 Å and 2 La at 3.37 Å.", "The strongest bonds, judged by their lengths, form layers, and the shortest contact between those is Te–Te at 4.35 Å.", "Formation energy: −1.242 eV per atom, from double hcp La (space group P6_3/mmc) and trigonal Te (space group P3_121).", "Magnetism: no moments. No lower state with moments came from a search in r²SCAN.", "r²SCAN had relaxed the crystal to 33.36 Å³ per atom.", "Band gap (HSEsol): none, so it is a metal."]}, "run_times": {"this_calculation": ["r²SCAN single point, 6 runs (8 atoms): from 6 s (60 k-points) to 23 s (120 k-points, spin-polarised, light settings) on 4 vCPUs, summing to 81 s.", "r²SCAN relaxation, 2 runs (8 atoms): 16 s (144 k-points, 8 steps) and 24 s (495 k-points, 7 steps) on 16 vCPUs.", "HSEsol relaxation (8 atoms, 60 k-points, 6 steps): 12 min on 16 vCPUs (Intel Xeon).", "Together these used 3.3 vCPU-hours."]}}